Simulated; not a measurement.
{"material": "Ti₄P₃ on AlN(10-10)", "family": "contacts to nitride semiconductors", "design": {"semiconductor": "AlN", "face": "(10-10)", "contact": "Ti4P3"}, "name": "Ti₄P₃ on AlN(10-10)", "semiconductor": "AlN", "semiconductor_face": "(10-10)", "contact": "Ti4P3", "contact_structure": "relaxed from COD 1539452", "contact_space_group": "I-43d", "spin": "none, so any magnetic order is left out", "terminating_element": null, "segregated_element": null, "method": "Periodic cells of alternating semiconductor and contact, each with two interfaces and its own orientation of the contact, which takes the strain. The learned potential PET-MAD chose each cell's endings and arrangement. Our DFT code then relaxed all but the semiconductor's middle in r²SCAN (PAW, 480 eV). A barrier joins r²SCAN's Fermi level to the bulk's HSE06 band edges through the electrostatic potential in that middle, with spin–orbit coupling in the valence edge. It and the interface energy are means of the cell's two interfaces. The interface energy is against the bulk semiconductor and the strained contact, whose strain energy is the learned potential's, at the chemical potentials given, which are in the middle of any range that is left free, and against the pure element for any added atoms. That with no reservoir has each cell at the potentials that favour it least, of those that the two crystals allow. A relaxation has settled once its forces are under 0.12 eV/Å and the next step promises under 0.03 eV, or once they are under 0.35 eV/Å and two steps have gained under 0.03 eV.", "check_against_measurements": {"summary": "This method failed its comparison with measurements on such contacts. Against published electron barriers of 13 contacts on GaN and AlN, it was 1.16 eV off (root mean square), though studies of n-type and p-type layers differ by more than that among themselves. Within one study, the difference between two contacts was 1.00 eV off, which is worse than the 0.42 eV of predicting none. AlGaN₂, BN, most compounds and interface energies are unchecked. That comparison came before the search was made to favour stoichiometric faces, and a rerun of most of its cases was still worse than predicting none. The calculated gaps of GaN and AlN are 3.15 and 5.61 eV, against a measured 3.43 (Liu et al., MRS Proceedings) and 6.02 (Physical Review B 82, 075208, 2010). So these values are this method's, and aren't known to be a real contact's.", "properties": {}}, "notes": ["with one cell, the barrier is that of the arrangement found, and another search could give a different one", "every interface is clean and at 0 K; the search lets the outer 3 to 4 Å of each crystal mix, which for a reactive metal can take up most or all of the contact, as that may be only 11 Å thick", "the search is short and can miss the lowest arrangement, and the barriers have no image lowering or band bending", "the k-mesh is shifted to leave out the zone's centre, so states at a band's very edge aren't sampled; a negative barrier means that the Fermi level lies in the band, and its size is rough", "VASP supplied the band edges' small steps from the k-mesh to the true extrema, and the spin–orbit shift", "in choosing the cells, any more or less N than a stoichiometric face has was priced at whichever end of the semiconductor's range of chemical potentials favours it least"], "electron_barrier_eV": 2.31, "hole_barrier_eV": 3.3, "hse06_band_gap_eV": 5.61, "interface_energy_J_per_m2": 1.96, "interface_energy_with_no_reservoir_J_per_m2": 2.15, "values_are": "means over the cells", "cells_without_a_result": 0, "barrier_standard_error_eV": 0.27, "barrier_standard_error_is": "from the 0.27 eV by which such a contact's cells usually scatter", "chemical_potentials_against_the_elements_eV": {"Al": -1.63, "N": -1.63, "Ti": -1.1, "P": -1.47}, "cells": [{"contact_face": "(211)", "contact_strains_percent": [-3.2, -5.1], "area_angstrom2": 61.8, "formula": "Al72N72P26Ti36", "electron_barrier_eV": 2.31, "hole_barrier_eV": 3.3, "interface_energy_J_per_m2": 1.96, "rough_electron_barriers_at_the_semiconductors_upper_and_lower_faces_from_the_field_in_its_middle_eV": [2.18, 2.44], "k_mesh": [4, 4, 1], "largest_force_eV_per_angstrom": 0.025, "relaxation_settled": true, "thickest_mixed_layer_angstrom": 0.0, "contact_atoms": 62, "contact_atoms_over_3.6_angstrom_from_the_semiconductors": 46, "structure_from_the_learned_potential": {"lattice_angstrom": [[6.212, 0.0, 0.0], [0.0, 9.947, 0.0], [1.833, 2.384, 39.408]], "species": ["P", "P", "Ti", "Ti", "P", "P", "P", "P", "Ti", "Ti", "Ti", "P", "Ti", "Ti", "Ti", "P", "Al", "N", "N", "Al", "N", "N", "Al", "Al", "N", "N", "Al", "Al", "Al", "Al", "N", "N", "N", "N", "Al", "N", "N", "Al", "Al", "Al", "N", "N", "N", "N", "Al", "Al", "Al", "Al", "Al", "N", "Al", "N", "Al", "N", "Al", "N", "Al", "N", "Al", "N", "Al", "N", "Al", "N", "Al", "N", "Al", "N", "Al", "N", "Al", "N", "Al", "N", "Al", "N", "Al", "N", "Al", "N", "Al", "N", "Al", "N", "Al", "N", "Al", "N", "Al", "N", "Al", "N", "Al", "N", "Al", "N", "Al", "N", "Al", "N", "Al", "N", "Al", "N", "Al", "N", "Al", "N", "Al", "N", "Al", "N", "Al", "N", "Al", "N", "Al", "N", "Al", "N", "Al", "N", "Al", "N", "Al", "N", "Al", "N", "Al", "Al", "Al", "Al", "N", "N", "N", "N", "N", "Al", "N", "Al", "Al", "N", "Al", "N", "Al", "Al", "N", "Al", "N", "Al", "N", "N", "Al", "N", "N", "Al", "N", "N", "Al", "Al", "Ti", "Ti", "Ti", "Ti", "P", "P", "Ti", "Ti", "P", "P", "P", "P", "Ti", "Ti", "Ti", "Ti", "Ti", "Ti", "P", "P", "P", "P", "Ti", "Ti", "P", "P", "Ti", "Ti", "Ti", "Ti", "Ti", "Ti", "P", "P", "P", "P", "Ti", "Ti", "P", "P", "Ti", "Ti", "Ti", "Ti", "Ti", "Ti"], "cartesian_positions_angstrom": [[4.137, 5.974, -16.377], [1.034, 9.834, -16.364], [6.08, 4.861, -15.435], [2.976, 0.996, -15.413], [2.039, 3.568, -15.214], [5.149, 2.288, -15.204], [1.162, 6.946, -14.844], [4.273, 8.852, -14.84], [3.053, 5.58, -14.343], [6.177, 0.285, -14.322], [2.519, 8.298, -13.246], [5.17, 5.079, -13.226], [0.452, 2.922, -13.23], [3.536, 2.975, -13.225], [5.691, 7.61, -13.181], [2.084, 0.853, -13.179], [0.006, 9.966, -11.328], [3.056, 8.114, -11.289], [6.153, 8.024, -11.269], [3.106, 4.992, -11.259], [3.194, 3.101, -11.212], [0.097, 3.077, -11.203], [3.076, 0.063, -11.104], [6.169, 4.957, -11.092], [1.547, 5.585, -10.35], [4.684, 0.596, -10.35], [1.508, 7.475, -10.345], [4.596, 7.483, -10.318], [4.734, 2.492, -10.317], [1.624, 2.484, -10.306], [1.51, 0.59, -10.267], [4.605, 5.593, -10.269], [1.539, 8.043, -8.557], [4.64, 8.066, -8.548], [4.669, 9.959, -8.504], [4.681, 3.073, -8.535], [1.577, 3.089, -8.532], [1.559, 4.982, -8.502], [1.536, 9.942, -8.48], [4.64, 4.973, -8.478], [6.209, 5.568, -7.634], [3.108, 0.593, -7.634], [6.206, 0.599, -7.614], [3.095, 5.576, -7.615], [6.198, 7.464, -7.627], [3.093, 7.472, -7.62], [3.121, 2.492, -7.617], [0.019, 2.497, -7.615], [3.107, 0.013, -5.818], [3.104, 8.062, -5.842], [3.104, 4.984, -5.81], [3.109, 3.086, -5.839], [6.21, 0.01, -5.811], [6.21, 8.058, -5.846], [6.213, 4.987, -5.817], [6.215, 3.09, -5.838], [1.553, 7.475, -4.931], [1.553, 5.576, -4.931], [1.553, 2.501, -4.931], [1.553, 0.602, -4.931], [4.659, 7.475, -4.931], [4.659, 5.576, -4.931], [4.659, 2.501, -4.931], [4.659, 0.602, -4.931], [4.659, 0.014, -3.138], [4.659, 8.062, -3.138], [4.659, 4.988, -3.138], [4.659, 3.089, -3.138], [1.553, 0.014, -3.138], [1.553, 8.062, -3.138], [1.553, 4.988, -3.138], [1.553, 3.089, -3.138], [3.106, 7.475, -2.242], [3.106, 5.576, -2.242], [3.106, 2.501, -2.242], [3.106, 0.602, -2.242], [6.212, 7.475, -2.242], [6.212, 5.576, -2.242], [6.212, 2.501, -2.242], [6.212, 0.602, -2.242], [6.212, 0.014, -0.448], [6.212, 8.062, -0.448], [6.212, 4.988, -0.448], [6.212, 3.089, -0.448], [3.106, 0.014, -0.448], [3.106, 8.062, -0.448], [3.106, 4.988, -0.448], [3.106, 3.089, -0.448], [4.659, 7.475, 0.448], [4.659, 5.576, 0.448], [4.659, 2.501, 0.448], [4.659, 0.602, 0.448], [1.553, 7.475, 0.448], [1.553, 5.576, 0.448], [1.553, 2.501, 0.448], [1.553, 0.602, 0.448], [1.553, 0.014, 2.242], [1.553, 8.062, 2.242], [1.553, 4.988, 2.242], [1.553, 3.089, 2.242], [4.659, 0.014, 2.242], [4.659, 8.062, 2.242], [4.659, 4.988, 2.242], [4.659, 3.089, 2.242], [6.212, 7.475, 3.138], [6.212, 5.576, 3.138], [6.212, 2.501, 3.138], [6.212, 0.602, 3.138], [3.106, 7.475, 3.138], [3.106, 5.576, 3.138], [3.106, 2.501, 3.138], [3.106, 0.602, 3.138], [3.106, 0.014, 4.931], [3.106, 8.062, 4.931], [3.106, 4.988, 4.931], [3.106, 3.089, 4.931], [6.212, 0.014, 4.931], [6.212, 8.062, 4.931], [6.212, 4.988, 4.931], [6.212, 3.089, 4.931], [1.552, 7.472, 5.817], [1.551, 5.576, 5.844], [1.555, 2.501, 5.811], [1.554, 0.602, 5.836], [4.66, 7.471, 5.814], [4.656, 5.574, 5.845], [4.657, 2.503, 5.816], [4.661, 0.605, 5.834], [4.672, 9.956, 7.599], [1.564, 9.95, 7.602], [1.54, 4.984, 7.62], [4.648, 4.982, 7.621], [1.556, 3.088, 7.622], [4.666, 8.06, 7.633], [4.655, 3.084, 7.638], [1.556, 8.054, 7.641], [3.12, 0.609, 8.506], [0.011, 2.487, 8.483], [0.015, 0.584, 8.521], [3.117, 7.454, 8.495], [3.096, 2.504, 8.505], [6.194, 5.574, 8.54], [6.21, 7.461, 8.511], [3.091, 5.558, 8.554], [3.164, 9.972, 10.252], [0.045, 9.938, 10.285], [0.03, 3.095, 10.28], [6.167, 4.988, 10.315], [3.137, 8.074, 10.314], [3.055, 4.981, 10.338], [3.073, 3.085, 10.372], [0.007, 8.047, 10.374], [4.685, 2.561, 11.123], [4.706, 0.655, 11.173], [1.602, 0.559, 11.19], [1.588, 7.425, 11.174], [1.485, 5.542, 11.227], [4.607, 5.597, 11.24], [4.646, 7.496, 11.268], [1.521, 2.474, 11.286], [2.172, 9.85, 13.013], [5.316, 0.796, 13.07], [4.385, 5.374, 13.237], [1.291, 5.282, 13.249], [5.699, 3.247, 13.347], [2.595, 7.392, 13.438], [4.487, 8.431, 14.542], [1.354, 2.198, 14.542], [3.588, 0.966, 14.588], [0.506, 9.642, 14.608], [5.84, 6.447, 14.799], [2.732, 4.164, 14.801], [4.588, 2.859, 15.775], [1.479, 7.756, 15.793], [3.605, 5.933, 16.146], [0.499, 4.69, 16.161], [5.484, 0.305, 16.547], [2.372, 0.37, 16.545], [3.762, 8.346, 16.84], [0.653, 2.28, 16.842], [1.728, 5.951, 17.715], [4.829, 4.676, 17.712], [2.529, 3.508, 17.72], [5.634, 7.119, 17.723], [3.833, 1.551, 18.041], [0.722, 9.076, 18.055], [2.603, 7.822, 18.966], [5.707, 2.807, 18.968], [1.58, 0.987, 19.263], [4.682, 9.643, 19.263], [3.53, 5.272, 19.695], [0.424, 5.35, 19.693], [1.78, 3.401, 20.02], [4.884, 7.225, 20.015], [5.942, 0.968, 20.882], [2.838, 9.663, 20.883], [0.562, 8.467, 20.793], [3.666, 2.159, 20.804], [1.833, 6.508, 21.248], [4.94, 4.116, 21.251], [0.607, 2.858, 22.084], [3.714, 7.768, 22.07], [5.793, 5.951, 22.473], [2.683, 4.67, 22.472], [1.472, 0.269, 22.856], [4.577, 0.411, 22.854]]}, "structure_relaxed_in_r2scan": {"lattice_angstrom": [[6.212, 0.0, 0.0], [0.0, 9.947, 0.0], [1.821, 2.394, 39.426]], "species": ["P", "P", "Ti", "Ti", "P", "P", "P", "P", "Ti", "Ti", "Ti", "P", "Ti", "Ti", "Ti", "P", "Al", "N", "N", "Al", "N", "N", "Al", "Al", "N", "N", "Al", "Al", "Al", "Al", "N", "N", "N", "N", "Al", "N", "N", "Al", "Al", "Al", "N", "N", "N", "N", "Al", "Al", "Al", "Al", "Al", "N", "Al", "N", "Al", "N", "Al", "N", "Al", "N", "Al", "N", "Al", "N", "Al", "N", "Al", "N", "Al", "N", "Al", "N", "Al", "N", "Al", "N", "Al", "N", "Al", "N", "Al", "N", "Al", "N", "Al", "N", "Al", "N", "Al", "N", "Al", "N", "Al", "N", "Al", "N", "Al", "N", "Al", "N", "Al", "N", "Al", "N", "Al", "N", "Al", "N", "Al", "N", "Al", "N", "Al", "N", "Al", "N", "Al", "N", "Al", "N", "Al", "N", "Al", "N", "Al", "N", "Al", "N", "Al", "N", "Al", "Al", "Al", "Al", "N", "N", "N", "N", "N", "Al", "N", "Al", "Al", "N", "Al", "N", "Al", "Al", "N", "Al", "N", "Al", "N", "N", "Al", "N", "N", "Al", "N", "N", "Al", "Al", "Ti", "Ti", "Ti", "Ti", "P", "P", "Ti", "Ti", "P", "P", "P", "P", "Ti", "Ti", "Ti", "Ti", "Ti", "Ti", "P", "P", "P", "P", "Ti", "Ti", "P", "P", "Ti", "Ti", "Ti", "Ti", "Ti", "Ti", "P", "P", "P", "P", "Ti", "Ti", "P", "P", "Ti", "Ti", "Ti", "Ti", "Ti", "Ti"], "cartesian_positions_angstrom": [[4.112, 5.976, -16.381], [1.014, 9.832, -16.376], [6.048, 4.852, -15.477], [2.941, 1.008, -15.446], [2.031, 3.578, -15.223], [5.135, 2.28, -15.198], [1.167, 6.955, -14.876], [4.278, 8.848, -14.857], [3.07, 5.586, -14.299], [6.2, 0.283, -14.298], [2.569, 8.25, -13.212], [5.217, 5.085, -13.242], [0.447, 2.946, -13.227], [3.508, 2.965, -13.218], [5.745, 7.644, -13.16], [2.121, 0.868, -13.188], [0.004, 9.984, -11.356], [3.052, 8.138, -11.256], [6.156, 8.036, -11.253], [3.101, 5.026, -11.302], [3.2, 3.125, -11.196], [0.103, 3.089, -11.179], [3.075, 0.084, -11.118], [6.172, 4.963, -11.104], [1.545, 5.596, -10.331], [4.681, 0.61, -10.338], [1.508, 7.481, -10.354], [4.596, 7.486, -10.334], [4.74, 2.504, -10.333], [1.634, 2.498, -10.32], [1.509, 0.608, -10.264], [4.606, 5.604, -10.269], [1.538, 8.056, -8.543], [4.644, 8.074, -8.539], [4.67, 9.968, -8.529], [4.682, 3.084, -8.522], [1.58, 3.097, -8.518], [1.561, 4.991, -8.524], [1.535, 9.954, -8.502], [4.637, 4.982, -8.503], [6.207, 5.574, -7.629], [3.108, 0.598, -7.63], [6.207, 0.605, -7.609], [3.097, 5.583, -7.61], [6.198, 7.471, -7.637], [3.094, 7.479, -7.631], [3.124, 2.499, -7.626], [0.021, 2.505, -7.625], [3.107, 0.016, -5.832], [3.104, 8.065, -5.833], [3.104, 4.987, -5.825], [3.11, 3.088, -5.829], [6.209, 0.013, -5.825], [6.21, 8.06, -5.837], [6.213, 4.989, -5.832], [6.215, 3.091, -5.828], [1.553, 7.475, -4.931], [1.553, 5.576, -4.931], [1.553, 2.501, -4.931], [1.553, 0.602, -4.931], [4.659, 7.475, -4.931], [4.659, 5.576, -4.931], [4.659, 2.501, -4.931], [4.659, 0.602, -4.931], [4.659, 0.014, -3.138], [4.659, 8.062, -3.138], [4.659, 4.988, -3.138], [4.659, 3.089, -3.138], [1.553, 0.014, -3.138], [1.553, 8.062, -3.138], [1.553, 4.988, -3.138], [1.553, 3.089, -3.138], [3.106, 7.475, -2.242], [3.106, 5.576, -2.242], [3.106, 2.501, -2.242], [3.106, 0.602, -2.242], [6.212, 7.475, -2.242], [6.212, 5.576, -2.242], [6.212, 2.501, -2.242], [6.212, 0.602, -2.242], [6.212, 0.014, -0.448], [6.212, 8.062, -0.448], [6.212, 4.988, -0.448], [6.212, 3.089, -0.448], [3.106, 0.014, -0.448], [3.106, 8.062, -0.448], [3.106, 4.988, -0.448], [3.106, 3.089, -0.448], [4.659, 7.475, 0.448], [4.659, 5.576, 0.448], [4.659, 2.501, 0.448], [4.659, 0.602, 0.448], [1.553, 7.475, 0.448], [1.553, 5.576, 0.448], [1.553, 2.501, 0.448], [1.553, 0.602, 0.448], [1.553, 0.014, 2.242], [1.553, 8.062, 2.242], [1.553, 4.988, 2.242], [1.553, 3.089, 2.242], [4.659, 0.014, 2.242], [4.659, 8.062, 2.242], [4.659, 4.988, 2.242], [4.659, 3.089, 2.242], [6.212, 7.475, 3.138], [6.212, 5.576, 3.138], [6.212, 2.501, 3.138], [6.212, 0.602, 3.138], [3.106, 7.475, 3.138], [3.106, 5.576, 3.138], [3.106, 2.501, 3.138], [3.106, 0.602, 3.138], [3.106, 0.014, 4.931], [3.106, 8.062, 4.931], [3.106, 4.988, 4.931], [3.106, 3.089, 4.931], [6.212, 0.014, 4.931], [6.212, 8.062, 4.931], [6.212, 4.988, 4.931], [6.212, 3.089, 4.931], [1.552, 7.472, 5.833], [1.551, 5.575, 5.835], [1.555, 2.501, 5.826], [1.554, 0.601, 5.825], [4.661, 7.471, 5.828], [4.656, 5.573, 5.836], [4.658, 2.504, 5.832], [4.662, 0.605, 5.823], [4.673, 9.963, 7.608], [1.566, 9.955, 7.612], [1.537, 4.99, 7.633], [4.646, 4.986, 7.633], [1.558, 3.092, 7.617], [4.667, 8.064, 7.623], [4.659, 3.087, 7.635], [1.558, 8.056, 7.636], [3.121, 0.615, 8.49], [0.016, 2.498, 8.513], [0.017, 0.596, 8.503], [3.122, 7.461, 8.519], [3.097, 2.512, 8.532], [6.192, 5.579, 8.531], [6.208, 7.467, 8.537], [3.09, 5.566, 8.539], [3.168, 9.969, 10.257], [0.046, 9.947, 10.288], [0.039, 3.106, 10.287], [6.151, 4.995, 10.337], [3.143, 8.081, 10.301], [3.042, 4.995, 10.352], [3.078, 3.101, 10.357], [0.007, 8.062, 10.354], [4.685, 2.572, 11.132], [4.709, 0.677, 11.133], [1.607, 0.565, 11.16], [1.591, 7.451, 11.185], [1.472, 5.569, 11.206], [4.59, 5.619, 11.223], [4.652, 7.529, 11.323], [1.538, 2.478, 11.344], [2.152, 9.876, 12.996], [5.304, 0.794, 13.047], [4.343, 5.404, 13.233], [1.233, 5.278, 13.236], [5.616, 3.285, 13.351], [2.525, 7.39, 13.44], [4.442, 8.42, 14.488], [1.309, 2.252, 14.484], [3.585, 0.989, 14.577], [0.506, 9.644, 14.597], [5.793, 6.458, 14.836], [2.682, 4.192, 14.821], [4.554, 2.878, 15.754], [1.447, 7.771, 15.789], [3.6, 5.935, 16.157], [0.5, 4.722, 16.169], [5.436, 0.322, 16.502], [2.33, 0.388, 16.506], [3.736, 8.37, 16.812], [0.627, 2.286, 16.811], [1.725, 5.976, 17.726], [4.825, 4.673, 17.714], [2.484, 3.52, 17.748], [5.591, 7.132, 17.751], [3.807, 1.572, 18.014], [0.697, 9.083, 18.023], [2.567, 7.839, 18.962], [5.67, 2.819, 18.963], [1.57, 0.986, 19.22], [4.674, 9.671, 19.226], [3.505, 5.282, 19.685], [0.4, 5.367, 19.689], [1.749, 3.42, 20.032], [4.855, 7.23, 20.027], [5.935, 0.982, 20.855], [2.823, 9.675, 20.854], [0.532, 8.488, 20.793], [3.64, 2.162, 20.796], [1.809, 6.534, 21.258], [4.917, 4.118, 21.253], [0.59, 2.86, 22.079], [3.699, 7.796, 22.066], [5.782, 5.939, 22.47], [2.673, 4.702, 22.462], [1.468, 0.252, 22.85], [4.575, 0.448, 22.839]]}}], "notes_on_the_results": {"notes": ["the search could add or remove atoms at the chemical potentials given, as if from a reservoir, and the interface energy includes what that gained; had the two crystals been their only source, with pure elements left over, the same cells would give 2.15 J/m², or less if those elements reacted in turn"]}, "run_times": ["structure search with the learned potential PET-MAD (206 atoms): 1,027 s on 16 vCPUs (AMD EPYC).", "r²SCAN relaxation in our DFT code (206 atoms): 337 s on 16 vCPUs (Intel Xeon).", "r²SCAN single point in our DFT code (206 atoms): 2,100 s on 16 vCPUs (Intel Xeon)."]}